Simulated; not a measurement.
{"formula": "PuP5", "space_group": "P2_1/m", "property": "magnetic ground state among collinear orders", "method": {"name": "r²SCAN", "program": "dft", "known_error": "On compounds of Ce, Yb and the actinides in our tests, it told rightly whether a magnet has a net moment or is an antiferromagnet in 29 of 41, and gave moments to 30 of 43 that have no magnetic order."}, "notes": ["The moments are spins alone, and a site's is that within a sphere whose radius is about 0.4 of its atom's shortest bond.", "The values with spin–orbit coupling rest on a further run, with no atom moved and the spins started along c. All the others leave it out. A small change in an actinide's spin doesn't show that the coupling matters little.", "A partly filled 5f shell has several states in r²SCAN, and a calculation can end in one that is up to 0.1 eV per atom above the lowest, with another gap and another ranking of the magnetic orders.", "The moments on plutonium are the spins alone, without the orbital moment, which opposes the spin and is usually as large or larger. The real moments on plutonium, and their order, may be quite different, or they may vanish. With five 5f electrons plutonium's real moment is about 1 μB at most, and with six it is zero, so a larger spin here doesn't mean a larger real moment.", "The ground state's two gaps alone don't show whether spin–orbit coupling has inverted the bands.", "With spin–orbit coupling a gap in r²SCAN is usually too narrow, unless the bands are inverted, so it needn't be nearer the real one than the gap without."], "caution": "Some of these results are doubtful; see the notes after them.", "values": {"magnetic_order": "antiferromagnetic", "kind_of_order_is_decided_in_this_method": true, "net_moment_μB_per_formula_unit": 0.0, "site_moments_μB": {"Pu": [4.84, -4.84]}, "with_spin_orbit": {"sizes_of_spin_moments_μB": {"Pu": 4.63}}, "without_it_on_the_same_k_points": {"sizes_of_spin_moments_μB": {"Pu": 4.84}}, "list_of_orders": [{"order": "the ground state's order (spins opposed in none of the Pu–Pu pairs at 4.63 Å, all at 5.10 Å and none at 5.54 Å)", "energy_meV_per_magnetic_atom": -15.9}, {"order": "spins opposed in none of the Pu–Pu pairs at 4.63 Å, half at 5.10 Å and none at 5.54 Å", "energy_meV_per_magnetic_atom": -9.1}, {"order": "spins opposed in all of the Pu–Pu pairs at 4.63 Å, none at 5.10 Å and all at 5.54 Å", "energy_meV_per_magnetic_atom": -4.9}, {"order": "spins opposed in all of the Pu–Pu pairs at 4.63 Å, none at 5.10 Å and none at 5.54 Å", "energy_meV_per_magnetic_atom": -4.9}, {"order": "parallel spins", "energy_meV_per_magnetic_atom": 0}]}, "structure": {"cell": {"a": 4.642, "b": 9.58, "c": 5.546, "beta": 108.56}, "sites": [["Pu", "2e", 0.11, 0.25, 0.3968], ["P", "2e", 0.2656, 0.25, 0.9332], ["P", "4f", 0.2942, 0.5573, 0.3902], ["P", "4f", 0.3747, 0.5938, 0.0246]], "relaxed_in": "r²SCAN", "starting_structure": "a calculated one from the Alexandria database"}, "ground_state": {"method": "r²SCAN", "program": "dft", "energy_above_hull_meV_per_atom": 5}, "notes_on_the_results": {"notes": ["By their coarse meshes of k-points, the list's energies can be several meV off.", "The crystal lies 5 meV per atom above another structure of this formula, one built by analogy with a form of SmP₅, in space group P2_1/m too, with much the same sites but 4% larger in volume.", "Spins are parallel out to 4.64 Å, and opposed in all of the Pu–Pu pairs at 5.10 Å and in none at 5.55 Å. The spins form alternating (010) layers, 4.8 Å apart.", "This is the lowest state found from 12 collinear starts. The list's distances and energies, per Pu, are from rougher runs with fewer k-points, on the structure relaxed from parallel spins. With the two compared states relaxed and with the full k-points, this state lies 16.6 meV per Pu below parallel spins. The list leaves out further states, from +5.0 up.", "In r²SCAN, a gap as narrow as this crystal's is often half the real one, or less."]}}